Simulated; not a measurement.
{"formula": "Zr2MoCo", "space_group": "P4/mmm", "property": "magnetic moments under pressure", "method": {"name": "r²SCAN, from cells of slightly less and more volume with the shape and atoms relaxed, at 0 K", "program": "dft", "known_error": "In our tests of r²SCAN on three strongly magnetic metals, the net moment's fall with pressure was within 12% of the measured one in two of them, but three times too small in YFe₂, and in 29 crystals whose d ln m/d ln V was 1 or more, another meta-GGA found no magnetic order in half, and typically differed by a factor of two in the rest."}, "notes": ["The remaining notes are on the crystal's structure and ground state.", "r²SCAN puts the magnetic metals Cr, Fe and Co too low in energy beside many of their compounds, so one that has been made can seem unstable, most of all where that element is among its competing phases.", "r²SCAN can give a metal moments that are too large, or that the real one lacks, and can choose the wrong order."], "values": {"log_moment_slope_with_log_volume": 2.01, "hydrostatic_bulk_modulus_GPa": 140}, "structure": {"cell": {"a": 3.286, "c": 6.511}, "sites": [["Zr", "2g", 0, 0, 0.2537], ["Mo", "1c", 0.5, 0.5, 0], ["Co", "1d", 0.5, 0.5, 0.5]], "relaxed_in": "r²SCAN", "starting_structure": "a calculated one from the Alexandria database"}, "ground_state": {"method": "r²SCAN", "program": "dft", "energy_above_hull_meV_per_atom": 92, "magnetic_order": "antiferromagnetic"}, "notes_on_the_results": {"notes": ["With 2% less and more volume (steps of 0.02 in ln V), and the shape and atoms relaxed, in the same magnetic order, the pressure changes by +2.91 and −2.68 GPa, which is a bulk modulus of 140 GPa. Each 1% of volume changes a by 0.33% and c by 0.34%.", "The integral of the spin density's size, which is 0.54 μB per atom, changes by −4.04% when squeezed and by +4.02% when stretched, so d ln m/d ln V is 2.01."]}, "run_times": {"this_property": ["r²SCAN relaxation in a fixed cell, 5 runs (8 atoms, 676 k-points, spin-polarised): from 24 s to 51 s (both of those: 2 steps) on 16 vCPUs (Intel Xeon), summing to 2.7 min."]}}